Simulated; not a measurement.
{"formula": "YZrAl2", "space_group": "Pmmm", "property": "Bader charges", "method": {"name": "r²SCAN, with Bader's analysis of the density", "program": "our DFT code", "known_error": "In our tests on over 100 crystals, our DFT code's and VASP's mean charges of an element differed by 0.01 e in the median, and by about 0.3 e at most, in perchlorates, where our DFT code's match a calculation with all the electrons."}, "notes": ["A Bader charge is not an oxidation state: in a salt it's usually smaller, and in an alloy it also counts how the atoms share the space.", "Our own script averages the atoms' charges, and gives any maximum of the density on a bond between two like atoms of a non-metal or metalloid to those atoms.", "Electrons between the atoms, as in an electride, count as an atom's unless the density has a maximum there."], "caution": "The crystal's structure or ground state is in some doubt; see the notes after the results.", "values": {"mean_charges_e": {"Y": 1.25, "Zr": 0.79, "Al": -1.02}, "mean_basin_volumes_Å3": {"Y": 17.6, "Zr": 18.3, "Al": 24.5}}, "structure": {"cell": {"a": 3.157, "b": 4.129, "c": 6.515}, "sites": [["Y", "1a", 0, 0, 0], ["Zr", "1c", 0, 0, 0.5], ["Al", "2t", 0.5, 0.5, 0.2803]], "relaxed_in": "r²SCAN", "starting_structure": "a calculated one from the Alexandria database"}, "ground_state": {"method": "r²SCAN", "program": "our DFT code", "energy_above_hull_meV_per_atom": 93, "magnetic_order": "antiferromagnetic", "kind_of_order_is_decided_in_this_method": false}, "notes_on_the_results": {"notes": ["The remaining notes are on the crystal's structure and ground state.", "The magnetic order is undecided, since the lowest states are too close to rank with confidence. DFT often gives a metal weak moments that the real one lacks, so this one's may not be real."]}, "run_times": {"this_property": ["Our DFT code, r²SCAN single point with Bader charges (8 atoms, 1,260 k-points, spin-polarised): 19 s on 16 vCPUs (AMD EPYC)."]}}